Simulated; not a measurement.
{"step": "CH3OH* → CH2OH* + H*", "face": "PtSi(011)", "about": "Part of a network of reactions for the thermal atomic layer deposition of PtSi on itself. The slab was cut from the crystal at rev-vdW-DF2's lattice (a = 5.657, b = 3.626, c = 5.967 Å), and is 8.2 Å thick, with its lowest 50% of atoms held and Si outermost. In rev-vdW-DF2 it had the lowest surface energy of 37 endings of 9 low-index faces that aren't polar, each in its smallest cell, at chemical potentials midway between those of the film's equilibria with its two neighbouring solids. In rev-vdW-DF2's tests of this slab with Cl, CO and an adatom, a finer k-mesh than the energies' moved an energy of adsorption by up to 0.02 eV (1.4%), and more held layers by 0.11 eV (9.7%), where the percentages are of those energies' mean size.", "method": "Plane-wave PAW DFT in our DFT code. rev-vdW-DF2 made the structures and vibrations, from starts that learned potentials proposed, and r²SCAN+rVV10, optB88-vdW and RPBE are single points on those structures. optB88-vdW is close kin to rev-vdW-DF2, so their agreement shows little, and RPBE has no dispersion, so it binds large fragments too weakly. A star marks what is adsorbed. Each fragment is alone in its cell on a clean face, where a film that grows is crowded and rough. Energies are electronic, with no zero-point energy unless they say so. The slab is Pt48Si48, with its lowest 48 atoms held, in a cell of 1.58 nm² by 25 Å, with a dipole correction. Its k-mesh is 2×2 shifted for structures and 2×2 shifted for energies, which are extrapolated from a Gaussian smearing of 0.2 eV. Each energy had a search for lower electronic states. rev-vdW-DF2's also tested for a magnet, and the other methods have spin only where it found one. Wavenumbers are with the slab held still, so by the reduced mass the stretch of a bond to one of its atoms is too low, by up to about half where that atom is much the lighter. Reactants and products are each at their lowest found, and apart, from runs that aren't among those timed here. Free molecules and solids were relaxed in rev-vdW-DF2 too, in cells and meshes of their own, and each method has one cutoff for them and the slab. Atoms count as bonded within 1.22 times the sum of their covalent radii plus 0.1 Å, and hollows of different stacking aren't told apart.", "search": "The learned potential PET-MAD began 18 scans and 40 guesses with the bonds half made, and refined the lowest, which it also tried at 24 other places. Another learned potential climbed from 32 copies of the lowest tops. DFT tried 4 of the lowest paths, and a lower one may exist. Moves between sites and conformers are taken to be faster than the step. One calculator jumped between all these structures, which is the likely cause of any warning on its trajectory's energy.", "known_errors": ["Against 15 barriers of small molecules on Ru, Rh, Ir and NiAl, derived from measurements (three are those of functionals that match molecular beams, one of them RPBE), the mean absolute error was 0.41 eV (46% of the mean size) in rev-vdW-DF2, 0.50 (55%) in r²SCAN+rVV10, 0.35 (39%) in optB88-vdW and 0.16 (18%) in RPBE. On average rev-vdW-DF2 put the 7 from the gas 0.56 eV (77%) too low, the 5 splittings on the surface 0.29 eV (31%) too low and the 3 recombinations 0.28 eV (22%) too high. In rev-vdW-DF2, 29 differences between them of over 0.2 eV (0.87 on average) were 58% off, and 86% had the right sign. So rev-vdW-DF2 missed our pass mark (0.2 eV and 25%, with differences under 50% off and 85% right in sign). RPBE met it. Trends between faces are barely tested. No measured case had a halogen, a precursor or a large ligand, or was on Mo or a silicide.", "A random 162 steps were searched again on PET-MAD alone, about three times as hard and from another seed. In rev-vdW-DF2 its top was over 0.1 eV lower (about 14% of a typical barrier) in 24, and that much higher in 11. Only 10 of the lower ones were converged saddles that lead to the products, and those were at most 0.5 eV lower.", "As a test of the program alone, VASP made r²SCAN+rVV10 single points on the same structures for 1099 steps of smaller fragments without spin. Its barriers differed from our DFT code's by a mean 0.004 eV (0.6% of their mean size), and by at most 0.03."], "outcome": "The top is a saddle that was converged on DFT's forces, with a negative curvature along its mode. DFT relaxations from its two sides gave the structures before and after it. Those could stop at 0.05 eV/Å, so either may be a shelf and no true minimum.", "top_above_the_reactants_eV": {"rev-vdW-DF2": 1.48, "r²SCAN+rVV10": 1.58, "optB88-vdW": 1.47, "RPBE": 1.45, "range": "0.13 eV, 9% of their mean size (0.11 eV without RPBE)"}, "top_above_the_free_molecule_eV": {"rev-vdW-DF2": 0.67, "r²SCAN+rVV10": 0.55, "optB88-vdW": 0.66, "RPBE": 1.2, "range": "0.65 eV, 84% of their mean size (0.12 eV without RPBE)", "signs": "agree"}, "reaction_energy_eV": {"rev-vdW-DF2": -0.48, "r²SCAN+rVV10": -0.59, "optB88-vdW": -0.49, "RPBE": -0.59, "range": "0.11 eV, 20% of their mean size (0.11 eV without RPBE)", "signs": "agree"}, "rates": {"about": "By transition-state theory, at kT/h over the highest in free energy of the top and the two sides, with no tunnelling, diffusion or count of equivalent paths. Where two fragments meet, a constant is per site, and is to be multiplied by both coverages. The adsorbate's atoms vibrate harmonically on a rigid slab, with imaginary modes and those under 50 cm⁻¹ raised to that, which understates the entropy of what is loosely bound.", "°C": [200, 300, 400], "forward": {"rev-vdW-DF2_zero_point_change_to_the_top_eV": -0.2, "rev-vdW-DF2_prefactor_over_the_top_at_300_°C_per_s": "9.0e+12", "log10_rate_constant_per_s": {"rev-vdW-DF2": [-0.7, 1.8, 3.5], "r²SCAN+rVV10": [-1.7, 0.9, 2.7], "optB88-vdW": [-0.6, 1.8, 3.5], "RPBE": [-0.4, 2.0, 3.7], "range": [1.3, 1.1, 1.0], "range_without_RPBE": [1.1, 0.9, 0.8]}}, "backward": {"rev-vdW-DF2_zero_point_change_to_the_top_eV": -0.09, "rev-vdW-DF2_prefactor_over_the_top_at_300_°C_per_s": "1.8e+13", "log10_rate_constant_per_s": {"rev-vdW-DF2": [-6.8, -3.2, -0.7], "r²SCAN+rVV10": [-9.0, -5.1, -2.3], "optB88-vdW": [-6.7, -3.2, -0.7], "RPBE": [-7.6, -3.9, -1.3], "range": [2.3, 1.9, 1.6], "range_without_RPBE": [2.3, 1.9, 1.6]}}, "from_the_gas": {"about": "Of an ideal gas that is trapped at every collision, and then either leaves or takes this step, on 15 sites a nm².", "collisions_per_site_and_s_at_10_Pa": [14000.0, 13000.0, 12000.0], "log10_chance_per_collision": {"rev-vdW-DF2": [-9.1, -8.0, -7.2], "r²SCAN+rVV10": [-7.9, -7.0, -6.3], "optB88-vdW": [-9.0, -7.9, -7.1], "RPBE": [-14.8, -12.7, -11.2], "range": [6.9, 5.7, 4.9], "range_without_RPBE": [1.2, 1.0, 0.9]}}}, "in_rev-vdW-DF2": {"apart": {"CH3OH*": "O to 1 Si", "CH2OH*": "C to 1 Si", "H*": "H to 1 Si"}, "along_the_path": {"before": {"eV_against_the_top_on_the_structures_mesh": -1.48, "parting_C1–H3_Å": 1.1, "bonded": "O to 1 Si"}, "top": {"eV_against_the_top_on_the_structures_mesh": 0.0, "parting_C1–H3_Å": 2.39, "bonded": "H to 1 Si"}, "after": {"eV_against_the_top_on_the_structures_mesh": -0.79, "parting_C1–H3_Å": 2.96, "bonded": "C to 1 Pt; H to 1 Si"}}, "at_the_top": {"bonds_to_the_slab_Å": {"H3–Si(s)": [1.51]}, "own_bonds_Å": {"C1–H2": 1.09, "C1–H4": 1.1, "C1–O5": 1.29, "O5–H6": 1.02}, "bader_charge_e": -0.27, "bader_charges_e": {"C1": 0.67, "H2": 0.1, "H3": -0.61, "H4": 0.11, "O5": -1.08, "H6": 0.54}, "work_function_eV": {"clean": 5.07, "with_it": 4.68}, "moment_of_the_cell_μB": 0.37, "largest_move_of_a_slab_atom_Å": 0.08, "wavenumbers_cm-1": "107i 47 72 121 160 258 472 608 775 840 1071 1271 1348 1464 1974 2775 2987 3155", "structure_Å": "C1 0.00 0.00 2.23; H2 0.40 -0.47 3.14; H3 2.21 -0.31 1.40; H4 -0.49 -0.57 1.43; O5 0.05 1.29 2.19; H6 -0.30 1.65 1.31; Si(s) 2.51 -0.44 -0.08"}}, "notes": ["The top's structure and vibrations were found without spin. Its single point has spin, which lowers it by 0.02 eV in rev-vdW-DF2.", "No barrier was sought between the gas and its adsorbed state."], "run_times": ["a search for a fragment's poses with the learned potential PET-MAD (102 atoms): 312 s on 16 vCPUs (AMD EPYC).", "a search for a step's saddles with the learned potential PET-MAD (102 atoms): 2,984 s on 16 vCPUs (Intel Xeon).", "rev-vdW-DF2 search for a saddle and its ends in our DFT code, with the learned potential PET-MAD choosing the steps, 2 runs (102 atoms): 2,280 to 3,534 s each on 16 vCPUs (Intel Xeon).", "rev-vdW-DF2 relaxation of a slab in our DFT code (96 atoms): 43 s on 16 vCPUs (AMD EPYC).", "rev-vdW-DF2 single point on a slab in our DFT code, with a search for lower electronic states, 3 runs (96 to 102 atoms): 25 to 398 s each on 16 vCPUs (AMD EPYC).", "r²SCAN+rVV10 single point on a slab in our DFT code, with a search for lower electronic states, 2 runs (96 to 102 atoms): 137 to 1,283 s each on 16 vCPUs (AMD EPYC, Intel Xeon).", "optB88-vdW single point on a slab in our DFT code, with a search for lower electronic states, 2 runs (96 to 102 atoms): 42 to 385 s each on 16 vCPUs (AMD EPYC, Intel Xeon).", "RPBE single point on a slab in our DFT code, with a search for lower electronic states, 2 runs (96 to 102 atoms): 25 to 518 s each on 16 vCPUs (AMD EPYC, Intel Xeon).", "searches for saddles and their ends with a learned potential, and not DFT (102 atoms): 59 s on one shared H100.", "rev-vdW-DF2 force constants of an adsorbate by finite differences in our DFT code (102 atoms): 711 s on 16 vCPUs (AMD EPYC)."]}